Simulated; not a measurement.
{"formula": "Ba3ZnSb2O9", "space_group": "P-3m1", "property": "lattice thermal conductivity", "of": {"temperature_K": 600}, "method": {"name": "the phonons' Boltzmann equation with three-phonon, four-phonon and isotope scattering, and wave-like tunnelling between branches, on forces from r²SCAN", "program": "The DFT code, phono3py 4.13 and FourPhonon 1.3, with our own scripts for the force constants", "known_error": "In our test of r²SCAN near 300 K on 7 crystals with such strongly damped phonons, it was typically a factor of 1.4 from the measured value, and mostly too low."}, "notes": ["The crystal is taken as perfectly ordered, and any mixing of its elements on one kind of site, as in a solid solution, would usually lower the conductivity, and greatly if their masses differ widely.", "The conductivity is a mean over directions, for the perfect lattice as it is at 0 K, whether or not that survives to this temperature.", "The force constants were fitted to the forces in 84 randomly displaced supercells, with Born charges found by perturbation theory with r²SCAN.", "The strongest bonds set the cubic forces' share, which says little of a loosely held atom.", "The carriers' medians are weighted by the heat that each mode carries, and that of the free path needn't be the product of the other two. These medians follow whichever modes still carry the heat, so more scattering can raise them.", "Branches are counted from the lowest at each wavevector.", "The phonons' mesh has 567 wavevectors, and a listed mode's share of the heat is that of all its equivalent wavevectors together. The modes nearest Γ also stand for the longer waves that the mesh misses, so their shares, and those of the lowest frequencies, depend on the mesh.", "Tunnelling between branches is in the conductivity, and is left out of the shares of the heat and of the medians.", "An element's sites are numbered in the order in which the structure lists them.", "Wavevectors q are in the reciprocal axes of the conventional cell.", "The values leave out spin–orbit coupling.", "The remaining notes are on the crystal's structure and ground state.", "The gap of an oxide of Zn, Cd, In or tetravalent Sn in r²SCAN is often half the real one."], "caution": "Some of these results are doubtful; see the notes after them.", "structure": {"cell": {"a": 5.778, "c": 7.109}, "sites": [["Ba", "1a", 0, 0, 0], ["Ba", "2d", "1/3", "2/3", 0.3443], ["Zn", "1b", 0, 0, 0.5], ["Sb", "2d", "1/3", "2/3", 0.828], ["O", "3e", 0.5, 0, 0], ["O", "6i", 0.1707, 0.8293, 0.6772]], "relaxed_in": "r²SCAN", "starting_structure": "a calculated one from the Open Quantum Materials Database"}, "values": {"conductivity_W_per_m_K": 2.1, "conductivity_by_axis_W_per_m_K": {"a": 2.2, "b": 2.2, "c": 1.9}, "isotopically_pure_conductivity_W_per_m_K": 2.1, "conductivity_in_100_nm_grains_W_per_m_K": 1.8, "conductivity_by_axis_within_one_100_nm_grain_W_per_m_K": {"a": 1.9, "b": 1.9, "c": 1.6}, "frequency_below_which_heat_is_carried_in_100_nm_grains_cm-1": {"50%": 74, "90%": 279}, "percent_of_heat_by_the_lowest_three_branches_in_100_nm_grains": 64, "lattice_thermal_diffusivity_mm2_per_s": 0.75, "isochoric_heat_capacity_MJ_per_m3_K": 2.86, "heat_carriers": {"median_free_path_nm": 11, "median_speed_km_per_s": 3.0, "median_lifetime_ps": 3.4, "percent_of_heat_capacity_that_carries_half_the_heat": 0.58}, "frequency_below_which_heat_is_carried_cm-1": {"50%": 59, "90%": 220}, "percent_of_heat_by_frequency_cm-1": {"0 to 50": 40, "50 to 100": 33, "100 to 150": 8, "150 to 200": 9, "200 to 250": 2, "250 to 300": 2, "300 to 350": 3, "over 350": 4}, "percent_of_heat_by_branch": {"1": 16, "2": 25, "3": 29, "4": 1, "5": 2, "6": 0, "7 to 45": 26}, "modes_that_carry_the_most_heat": [{"branch": 3, "at": "q = (1/9, 0, 0)", "equivalent_wavevectors": 6, "frequency_cm-1": 44, "speed_km_per_s": 5.9, "lifetime_ps": 12, "percent_of_heat": 10.8}, {"branch": 3, "at": "q = (0, 0, 1/7)", "equivalent_wavevectors": 2, "frequency_cm-1": 42, "speed_km_per_s": 6.1, "lifetime_ps": 14, "percent_of_heat": 4.1}, {"branch": 2, "at": "q = (1/9, 0, 0)", "equivalent_wavevectors": 6, "frequency_cm-1": 26, "speed_km_per_s": 3.5, "lifetime_ps": 13, "percent_of_heat": 3.8}, {"branch": 3, "at": "q = (1/9, 0, 1/7)", "equivalent_wavevectors": 6, "frequency_cm-1": 59, "speed_km_per_s": 5.6, "lifetime_ps": 5.6, "percent_of_heat": 3.6}, {"branch": 2, "at": "q = (0, 1/9, 1/7)", "equivalent_wavevectors": 6, "frequency_cm-1": 36, "speed_km_per_s": 3.5, "lifetime_ps": 12, "percent_of_heat": 3.1}, {"branch": 1, "at": "q = (0, 1/9, 1/7)", "equivalent_wavevectors": 6, "frequency_cm-1": 36, "speed_km_per_s": 3.5, "lifetime_ps": 12, "percent_of_heat": 3.0}, {"branch": 2, "at": "q = (1/9, 0, 1/7)", "equivalent_wavevectors": 6, "frequency_cm-1": 36, "speed_km_per_s": 3.6, "lifetime_ps": 9.7, "percent_of_heat": 2.7}, {"branch": 3, "at": "q = (0, 1/9, 1/7)", "equivalent_wavevectors": 6, "frequency_cm-1": 54, "speed_km_per_s": 5.2, "lifetime_ps": 3.6, "percent_of_heat": 2.1}], "heat_capacity_weighted_anharmonic_linewidth_percent_of_frequency": 5.7, "cubic_forces_at_classical_thermal_displacements_percent_of_harmonic": 22, "four_phonon_percent_of_heat_carrying_phonons_scattering": 14, "tunnelling_percent_of_conductivity": 27}, "ground_state": {"method": "r²SCAN", "program": "dft", "energy_above_hull_meV_per_atom": 0, "magnetic_order": "none"}, "notes_on_the_results": {"notes": ["The conductivity would be 14% higher without four-phonon scattering, and 1% higher in the relaxation-time approximation.", "Our own correction for the longest sound waves, which phono3py's mesh samples poorly, gives 11% of the conductivity.", "The grains' walls are taken to scatter every phonon. The conductivity in grains includes 0.57 W/(m K) of tunnelling, which was calculated again with the walls' scattering added to the modes' widths. The values by axis within one grain include tunnelling.", "Tunnelling isn't calculated again for the mean values without four-phonon scattering and with one isotope of each element, but is held at 0.57 W/(m K).", "By the fitted force constants, the lowest optical mode at Γ is 100 cm⁻¹, moving the atoms mostly along c, with 81% of its kinetic energy on Ba (63% on Ba1 and 19% on Ba2) and 12% on Zn; and the lowest mode of the waves that double the cell, at A, is 57 cm⁻¹, moving the atoms mostly perpendicular to c, with 49% of its kinetic energy on Ba (31% on Ba1 and 18% on Ba2), 34% on Sb and 17% on O. A mode can be low because its atoms are heavy, so these shares needn't show which atom is held most loosely.", "At 600 K its phonons are strongly damped. Heat then also shifts their frequencies, which is left out, and can change the value by a third or more.", "A separate calculation of its harmonic spectrum, by frozen waves, found no imaginary mode at its own wavevectors."]}, "run_times": {"this_property": ["Drawing of randomly displaced supercells: 2 s on 4 vCPUs (AMD EPYC).", "r²SCAN single point, 80 runs: from 5 s (60 atoms, 6 k-points) to 54 s (75 atoms, 2×2×2 k-mesh) on 16 vCPUs, summing to 23 min.", "r²SCAN single point, 8 runs (45 atoms): from 26 s (2×2×2 k-mesh) to 36 s (9 k-points) on 4 vCPUs (Intel Xeon), summing to 4.1 min.", "r²SCAN DFPT permittivity and Born charges with their ground state (15 atoms, 135 k-points, further k-points of its own for the field's response): 87 s on 16 vCPUs (Intel Xeon).", "phono3py and FourPhonon, phonon Boltzmann transport with three-phonon scattering and randomly sampled four-phonon processes, after a fit of force constants to given forces (15 atoms, 567 three-phonon q-points): 6.5 min on 16 vCPUs (AMD EPYC).", "Together these used 8.6 vCPU-hours."]}}